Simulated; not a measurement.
{"formula": "Ni3Sb4O6F6", "space_group": "I-43m", "property": "a calculation that gave no result", "of": {"calculation": "a slab", "settings": {"faces": 3, "most_electrons": 3000, "hybrid_electrons": 1650, "states": true, "thickness": 12, "hybrid": true}, "face": "(3 1 0)"}, "method": {"name": "a slab, for the crystal as relaxed in r²SCAN+U (U = 2.4 eV on Ni)", "program": "dft"}, "notes": ["The remaining notes are on the crystal's structure and ground state.", "In our tests on oxides of divalent Mn or Ni, the gap in r²SCAN with a U was mostly too narrow, by up to 1.8 eV.", "r²SCAN+U can choose the wrong magnetic order, or give one to a crystal that really has none."], "structure": {"cell": {"a": 8.104}, "sites": [["Ni", "6b", 0, 0.5, 0.5], ["Sb", "8c", 0.1622, 0.1622, 0.1622], ["O", "12e", 0.251, 0, 0], ["F", "12d", 0.25, 0.5, 0]], "relaxed_in": "r²SCAN+U (U = 2.4 eV on Ni)", "starting_structure": "a measured one from the Crystallography Open Database"}, "ground_state": {"method": "r²SCAN+U", "program": "dft", "energy_above_hull_meV_per_atom": 0, "magnetic_order": "antiferromagnetic"}, "notes_on_the_results": {"notes": ["The slab of (3 1 0) gave no values. A run needed more time or memory than it was given."]}, "run_times": {"this_calculation": ["The learned potential PET-OMat, first guess at the structure, which DFT may not use (38 atoms): 18 s on 4 vCPUs (AMD EPYC).", "The learned potential PET-OMat, screening and relaxations of candidate slabs, 5 runs: from 13 s (at most 96 atoms) to 12 min (at most 197 atoms, 5 faces) on 16 vCPUs, summing to 21 min.", "r²SCAN+U relaxation in a fixed cell, 4 runs (4 k-points, spin-polarised, cell with vacuum): from 98 s (76 atoms, 6 steps) to 4.2 min (114 atoms, 6 steps) on 16 vCPUs (AMD EPYC), summing to 11 min.", "r²SCAN+U single point, 6 runs (spin-polarised, cell with vacuum): from 70 s (76 atoms, 4 k-points) to 4.4 min (114 atoms, 6 k-points) on 16 vCPUs (AMD EPYC), summing to 12 min.", "r²SCAN+U single point, 3 runs (38 atoms, spin-polarised): from 33 s (3×3×3 k-mesh) to 89 s (30 k-points) on 4 vCPUs (AMD EPYC), summing to 3.0 min.", "r²SCAN+U single point (228 atoms, 3 k-points, spin-polarised, cell with vacuum): 10 min on 32 vCPUs (AMD EPYC).", "r²SCAN+U single point with band energies, 2 runs (114 atoms, spin-polarised, cell with vacuum): 5.0 min (9 k-points, bands at 20 k-points) and 7.8 min (6 k-points, bands at 17 k-points) on 16 vCPUs (AMD EPYC).", "r²SCAN+U single point with band energies (38 atoms, 3×3×3 k-mesh, bands at 1 k-point, spin-polarised): 38 s on 4 vCPUs (AMD EPYC).", "HSE06 single point with band energies (38 atoms, 3×3×3 k-mesh, bands at 1 k-point, spin-polarised): 84 s on 32 vCPUs (AMD EPYC).", "HSE06 single point, 2 runs (76 atoms, 4 k-points, spin-polarised, cell with vacuum): 84 min to 1.7 h each on 32 vCPUs (AMD EPYC).", "r²SCAN+U single point, unfinished (228 atoms, 21 k-points, spin-polarised, cell with vacuum): 30 min on 32 vCPUs (AMD EPYC).", "Together these used 137 vCPU-hours."]}}